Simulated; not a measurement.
{"formula": "Y2WO6", "space_group": "P4_2/mnm", "property": "elastic stiffness", "method": {"name": "r²SCAN, from the stresses under strains of about 1% with the atoms relaxed, at 0 K", "program": "dft", "known_error": "In our tests of r²SCAN on semiconductors and insulators without moments, the bulk modulus was typically 6% from the measured one (167 crystals), and the shear modulus 4%, mostly too high (57)."}, "notes": ["The constants are the independent ones, in Voigt's notation, with x along a and y in the plane of a and b.", "The first three moduli are a polycrystal's, as Hill's means of Reuss's and Voigt's bounds, and they give the sound speeds and the Debye temperature. The hydrostatic bulk modulus is a single crystal's, in the limit of zero pressure. The minimum conductivity is Cahill's estimate of what vibrations alone would carry in the same solid fully disordered, at high temperature, and isn't the crystal's.", "An elastically stable crystal can still have unstable vibrations.", "The values leave out spin–orbit coupling.", "The remaining notes are on the crystal's structure and ground state.", "In a wide-gap oxide of Ti, V, Nb, Ta, Mo or W, the gap in r²SCAN is typically 0 to 15% below the measured edge of absorption, by our tests."], "caution": "Some of these results are doubtful; see the notes after them.", "structure": {"cell": {"a": 4.957, "c": 9.911}, "sites": [["Y", "4e", 0, 0, 0.3325], ["W", "2a", 0, 0, 0], ["O", "4f", 0.2748, 0.2748, 0], ["O", "8j", 0.3161, 0.3161, 0.3554]], "relaxed_in": "r²SCAN", "starting_structure": "a calculated one from the Alexandria database"}, "values": {"bulk_modulus_GPa": 176, "shear_modulus_GPa": 72.6, "young_modulus_GPa": 191, "poisson_ratio": 0.32, "elastically_stable": true, "elastic_constants_GPa": {"C11": 219, "C12": 157, "C13": 119, "C33": 377, "C44": 60.5, "C66": 156}, "density_g_per_cm3": 6.24, "hydrostatic_bulk_modulus_GPa": 174, "bulk_modulus_bounds_GPa": [174, 178], "shear_modulus_bounds_GPa": [61.7, 83.5], "universal_anisotropy_index": 1.8, "bulk_over_shear_modulus": 2.42, "young_moduli_along_x_y_z_GPa": [103, 103, 302], "linear_compressibilities_along_x_y_z_per_TPa": [2.27, 2.27, 1.22], "longitudinal_sound_speed_km_per_s": 6.61, "transverse_sound_speed_km_per_s": 3.41, "mean_sound_speed_km_per_s": 3.82, "debye_temperature_K": 477, "minimum_lattice_thermal_conductivity_W_per_m_K": 1.3}, "measured": ["Measured on Y2WO6 (P21/m): density 6630 kg/m³."], "ground_state": {"method": "r²SCAN", "program": "dft", "energy_above_hull_meV_per_atom": 95, "magnetic_order": "none"}, "notes_on_the_results": {"notes": ["The crystal is so anisotropic that its polycrystal's shear modulus, and what follows from that, is only a rough guide.", "The remaining notes are on the crystal's structure and ground state.", "The crystal lies 95 meV per atom above another structure of this formula, one from the Materials Project in space group P2/c."]}, "run_times": {"this_property": ["r²SCAN relaxation in a fixed cell for the elastic constants, 4 runs (18 atoms, 64 k-points): from 8 s (5 steps) to 18 s (6 steps) on 16 vCPUs (AMD EPYC), summing to 51 s.", "r²SCAN relaxation in a fixed cell for the elastic constants (18 atoms, 64 k-points, 2 steps): 14 s on 4 vCPUs (AMD EPYC).", "Together these used 15 vCPU-minutes."]}}